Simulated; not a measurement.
{"property": "migration barrier of a dopant or an impurity", "host": "SiC", "host_structure": "3C", "guest": "B", "defect": "interstitial B", "charge": 1, "unpaired_electrons": 0, "choice_of_charge": "A rough first look in r²SCAN tried the charges +3, +1 and −1. This one was taken as the lowest of those over part of the gap. It needn't be the stable one at a given Fermi level.", "definition": "The highest point of the lowest path that was found on which the guest can travel without end in at least one direction, counted from the defect's lowest form (a form is a relaxed local minimum), at a fixed charge and spin. As for diffusion in equilibrium, the path needn't pass through that form, though a guest that starts there has to get out of it first. The guest may take a host atom's site while that atom stays beside it (within 3.3 Å for the lowest form, unless the path has a lower one, and about 4.7 Å on the way, or 0.3 Å more in the larger cell). It leaves out the energy to form the defect, and any trapping at others.", "method": "Plane-wave PAW DFT in our DFT code, on the host's r²SCAN lattice, with the supercell fixed and all atoms free. Forms were relaxed from many starts and joined by climbing-image elastic bands, in r²SCAN at 420 eV, in 128 sites with one mean-value k-point. The search then went on from its low forms and hops in 250 sites with one mean-value k-point. In all it took 101 relaxations and 86 bands in r²SCAN. r²SCAN's barrier is from single points on the deciding structures, at 520 eV with 2×2×2 k-points. HSE06's adds to each of those the change from r²SCAN to HSE06 in the 128-site cell, where both relaxed the forms and the bands. HSE06 had no search of its own. The barrier has no spin polarisation. Single points at 420 eV, with the searches' k-points, then tested the lowest form and the highest saddle against r²SCAN's triplet and, if that lay under 2.5 eV above, against a start with opposite spins. Warnings about magnetism can come from those. A charged cell has a uniform background, and no correction, which would nearly cancel in a barrier. There is no zero-point, thermal, spin–orbit or added dispersion term.", "known_errors": "Against measured barriers of interstitials, r²SCAN missed 13 in covalent semiconductors, mostly silicon, by 0.11 eV on average (at worst 0.75 too low); 5 of H, Li and He in TiO₂, SnO₂ and In₂O₃ by 0.42 eV on average (at worst 1.15 too low); and 10 loosely measured ones, most in nitrides, by 0.43 eV on average (at worst 1.15 too low). HSE06 did about as well. None was of a halogen or in HfO₂, ZrO₂ or Al₂O₃, and a measured barrier can include trapping or be along a harder direction. The search can miss a lower form or path. A second one, with other random starts and twice the effort, moved 3 of 97 barriers by over 0.1 eV. VASP, on the same structures, came within 0.02 eV of 18 r²SCAN barriers of closed-shell defects in hosts with a gap, on average, and 0.11 at worst.", "doubts": ["Some of these results are doubtful; see the notes after them."], "migration_barrier_eV": {"r2SCAN": 1.03, "HSE06": 1.12}, "r2SCAN_barrier_is_for_travel": "in all three dimensions", "directions": {"about": "These are r²SCAN's as relaxed, and those by extent count from form A. Directions and planes are in the conventional cell, and stand for their equivalents, which together may span more dimensions than one path does. All but the lowest had a lighter search, and so are upper bounds.", "r2SCAN_barriers_by_extent_of_travel_eV": {"in all three dimensions": 0.95}}, "path": {"about": "Structures and energies here are r²SCAN's as relaxed, before the final single points, and energies count from form A. A letter stands for all of a form's copies by symmetry, and a hop may be taken either way. Up to five of the lowest forms are listed, with those on the path. Other atoms than those named may lie well off their sites. A hop's end can differ from its form's energy, since with few k-points the copies do, and since nearly alike structures count as one form.", "forms": {"A": {"r2SCAN_energy_eV": 0.0, "is": "B between the sites. Nearest to the guest are 3 C at 1.70 Å and 3 Si at 1.98 Å."}, "B": {"r2SCAN_energy_eV": 0.29, "is": "B 0.7 Å from a site of C. Nearest to the guest are 1 C at 1.34 Å and 1 Si at 1.78 Å."}, "C": {"r2SCAN_energy_eV": 0.31, "is": "B 0.6 Å from a site of C, with a displaced C atom 1.4 Å from it. Nearest to the guest are 1 C at 1.35 Å and 2 Si at 1.89 to 1.90 Å."}, "D": {"r2SCAN_energy_eV": 0.62, "is": "B between the sites. Nearest to the guest are 2 C at 1.45 to 1.49 Å and 1 Si at 1.91 Å."}, "E": {"r2SCAN_energy_eV": 0.94, "is": "B between the sites. Nearest to the guest are 3 C at 1.81 to 1.82 Å, 1 Si at 1.81 Å and 3 Si at 2.10 to 2.11 Å."}}, "hops": [{"hop": 1, "between": ["A", "C"], "largest_moves": "B by 1.3 Å", "r2SCAN_energies_along_it_eV": [-0.08, 0.38, 0.95, 0.54, 0.31], "is_the_highest": true}, {"hop": 2, "between": ["B", "C"], "largest_moves": "C by 0.6 Å and B by 0.6 Å", "r2SCAN_energies_along_it_eV": [0.29, 0.36, 0.46, 0.36, 0.32]}], "a_sequence_of_hops_that_repeats": [1, 2, 2, 1], "at_the_highest_saddle": "Nearest to the guest are 1 C at 1.44 Å and 2 Si at 1.88 to 1.89 Å.", "in_HSE06": "Its value is from another path than this one, which comes close in r²SCAN."}, "r2SCAN_as_relaxed_by_sites_in_the_supercell_eV": {"128": 1.09, "250": 0.95, "128, for the larger cell's form and saddle": 1.09}, "structures": {"about": "The cells are the host's r²SCAN ones. The atoms are those within 4.5 Å of the guest, in Å from it, as r²SCAN relaxed them. The saddle needn't lie beside the lowest form.", "space_group": "F-43m (216)", "conventional_cell_ang": [[4.356, 0.0, 0.0], [0.0, 4.356, 0.0], [0.0, 0.0, 4.356]], "supercell_ang": [[0.0, 10.891, 10.891], [10.891, 0.0, 10.891], [10.891, 10.891, 0.0]], "lowest_form": ["B 0.00 0.00 0.00", "C 1.51 0.54 -0.54", "C -0.54 0.55 1.51", "C -0.54 -1.51 -0.55", "Si -1.87 -0.45 0.45", "Si 0.46 -0.46 -1.87", "Si 0.46 1.87 0.46", "C 1.60 -1.59 1.59", "Si 0.52 -2.70 0.51", "Si 0.52 -0.51 2.70", "Si 2.70 -0.51 0.51", "Si -1.67 1.68 -1.68", "C -0.63 0.63 -2.86", "C -0.63 2.86 -0.63", "C -2.86 0.63 -0.63", "Si -1.70 -2.62 -1.71", "Si -1.70 1.71 2.62", "Si 2.62 1.70 -1.70", "C -2.81 -1.57 1.57", "C 1.58 -1.57 -2.81", "C 1.58 2.81 1.57", "C -0.61 -1.58 3.75", "C -0.61 -3.75 1.58", "C 1.58 -3.75 -0.61", "C 1.58 0.61 3.75", "C 3.75 -1.58 -0.61", "C 3.75 0.61 1.58", "Si -1.70 -2.66 2.66", "Si 2.66 -2.66 -1.70", "Si 2.66 1.70 2.66", "C -2.79 -1.54 -2.79", "C -2.79 2.79 1.54", "C 1.54 2.79 -2.79", "Si -3.92 -0.47 -1.72", "Si -3.92 1.72 0.47", "Si -1.72 -0.47 -3.92", "Si -1.72 3.92 0.47", "Si 0.47 1.72 -3.92", "Si 0.47 3.92 -1.72"], "highest_saddle": ["B 0.00 0.00 0.00", "C 0.24 -0.19 1.41", "Si -0.97 -1.61 -0.07", "Si 1.63 0.97 -0.02", "C 0.26 1.94 -0.94", "C -1.99 -0.27 -0.97", "Si -0.82 0.80 -2.05", "Si -0.88 0.90 2.42", "C 2.55 -0.28 -1.00", "Si 1.34 -1.35 -2.02", "C 0.27 -2.57 -1.02", "C -1.92 1.92 1.23", "Si 1.38 -1.37 2.34", "Si -0.83 3.03 0.16", "Si -3.04 0.82 0.15", "C 0.27 -0.28 -3.13", "C -1.93 -2.48 1.23", "C 2.50 1.94 1.25", "C 2.43 -2.44 1.20", "Si 3.57 -1.37 0.13", "Si 1.36 -3.57 0.13", "Si 1.37 3.02 -2.07", "C -1.93 -0.27 3.42", "Si -3.04 -1.38 -2.08", "C 0.27 1.94 3.43", "Si -3.01 -1.36 2.31", "Si 1.36 3.02 2.33", "C -1.91 1.90 -3.13", "C 0.26 -2.45 3.40", "C 2.45 -0.26 3.40", "Si 3.60 0.82 -2.09", "Si -0.83 -3.61 -2.10", "C 0.27 4.09 1.23", "C -4.10 -0.28 1.23", "Si -0.82 -3.56 2.31", "Si 3.56 0.81 2.33", "C 2.45 1.90 -3.14", "C -1.92 -2.46 -3.14"]}, "notes_on_the_results": {"doubts": ["The lowest form's or the saddle's largest moves, in the smaller cell and then in HSE06, add up to over 0.8 Å, so HSE06's value is less sure."]}, "warnings_in_any_run_including_those_set_aside": {"cutoff_below_recommended": "The cutoff of 420 eV is below the recommended 500 eV.", "neb_end_point": "The last end point has a residual force of 0.0646 eV/Å, so the barrier from this end point is underestimated.", "gap_may_close": "At image 1 and image 3: The band gap may be spurious or overestimated because this calculation uses exact exchange with too few k-points.", "lost_moment": "An atom or the cell lost its initial magnetic moment."}, "run_times": ["a first look at one charge, with several r²SCAN relaxations side by side, in our DFT code (129 atoms): 232 s on 16 vCPUs (AMD EPYC).", "a stretch of the search, which is many r²SCAN relaxations and elastic bands, in our DFT code, 2 runs (129 to 251 atoms): 5,578 to 6,220 s each on 16 vCPUs (AMD EPYC).", "r²SCAN single point, in our DFT code, 2 runs (129 atoms): 23 to 26 s each on 16 vCPUs (AMD EPYC).", "r²SCAN single point, at the higher cutoff and on the finer mesh, in our DFT code, 6 runs (251 atoms): 88 to 142 s each on 16 vCPUs (AMD EPYC).", "relaxations in r²SCAN and then in HSE06, in our DFT code (129 atoms): 73 s on 16 vCPUs (AMD EPYC).", "elastic bands in r²SCAN and then in HSE06, with their ends' relaxations, in our DFT code, 5 runs (129 atoms): 284 to 613 s each on 16 vCPUs (AMD EPYC, Intel Xeon).", "HSE06 single point, in our DFT code (129 atoms): 59 s on 16 vCPUs (AMD EPYC).", "r²SCAN single points that test a closed shell against spin-polarised states, in our DFT code (251 atoms): 324 s on 16 vCPUs (AMD EPYC).", "r²SCAN and HSE06 single points that test a closed shell against spin-polarised states, in our DFT code, 2 runs (129 atoms): 323 to 333 s each on 16 vCPUs (AMD EPYC)."]}